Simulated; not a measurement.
{"formula": "LiNbRuSn", "space_group": "F-43m", "property": "Bader charges", "method": {"name": "r²SCAN, with Bader's analysis of the density", "program": "our DFT code", "known_error": "In our tests on over 100 crystals, our DFT code's and VASP's mean charges of an element differed by 0.01 e in the median, and by about 0.3 e at most, in perchlorates, where our DFT code's match a calculation with all the electrons."}, "notes": ["A Bader charge is not an oxidation state: in a salt it's usually smaller, and in an alloy it also counts how the atoms share the space.", "Our own script averages the atoms' charges, and gives any maximum of the density on a bond between two like atoms of a non-metal or metalloid to those atoms.", "The values leave out spin–orbit coupling.", "The remaining notes are on the crystal's structure and ground state.", "In an intermetallic compound, boride, carbide or silicide of a transition metal, the gap in r²SCAN can be too wide as well as too narrow."], "structure": {"cell": {"a": 6.305}, "sites": [["Li", "4a", 0, 0, 0], ["Nb", "4c", 0.25, 0.25, 0.25], ["Ru", "4b", 0.5, 0.5, 0.5], ["Sn", "4d", 0.75, 0.75, 0.75]], "relaxed_in": "r²SCAN", "starting_structure": "a calculated one from the Alexandria database"}, "values": {"mean_charges_e": {"Li": 0.83, "Nb": 0.92, "Ru": -1.47, "Sn": -0.29}, "mean_basin_volumes_Å3": {"Li": 3.1, "Nb": 16.3, "Ru": 21.8, "Sn": 21.4}}, "ground_state": {"method": "r²SCAN", "program": "our DFT code", "energy_above_hull_meV_per_atom": 0, "magnetic_order": "none"}, "run_times": {"this_property": ["Our DFT code, r²SCAN single point with Bader charges (4 atoms, 9×9×9 k-mesh): 17 s on 4 vCPUs (Intel Xeon)."]}}